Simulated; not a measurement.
{"formula": "Cu3AgAu4", "space_group": "Pmma", "property": "orbital make-up of the electronic states", "method": {"name": "r²SCAN, with Löwdin's projections of the states", "program": "our DFT code", "known_error": "In our tests on 61 crystals, our DFT code and VASP agreed within 0.05 eV on a centre and 1 point on a share nine times in ten, but another choice of orbitals often changes a share by 10 to 60% of itself, and typically moves a centre by 0.1 eV, or by 0.3 for an early metal's d and 0.7 for a metal's p."}, "notes": ["Our DFT code projects the states on free atoms' orbitals, made orthogonal by Löwdin's method, and our own script averages over energy, so counts and shares are approximate.", "A shell's centre is the mean energy of the middle 80% of its filled states, over all its element's atoms, and its marks are the means around their 10% and 90% points. Its count includes its share of the bonds, so a formally empty shell has one too.", "Energies are from the Fermi level, and states are counted down to −12 eV. A shell may have gaps between its marks, so its centre is a mean and needn't be a level. Weight in a distant band can pull a mark far out, and the centre too.", "Densities of states are of both spins, and are converged to about 5%, except beside narrow peaks and in dips. Those at the Fermi level are averaged over about 0.1 eV, so beside a steep edge they take in its tail.", "These states are calculated without spin–orbit coupling, which would split Au 5d."], "caution": "Some of these results are doubtful; see the notes after them.", "values": {"filled_shells": {"Cu 3d": {"electrons_per_atom": 9.8, "centre_eV": -2.42, "lower_mark_eV": -4.2, "upper_mark_eV": -1.7}, "Ag 4d": {"electrons_per_atom": 9.8, "centre_eV": -4.9, "lower_mark_eV": -6.6, "upper_mark_eV": -2.8}, "Au 5d": {"electrons_per_atom": 9.8, "centre_eV": -4.68, "lower_mark_eV": -6.4, "upper_mark_eV": -2.4}}, "states_at_the_fermi_level_per_eV_per_atom": 0.26, "mean_states_per_eV_per_atom_in_ranges_from_the_fermi_level": {"−1.5 to 0 eV": 0.3, "−0.3 to 0 eV": 0.27, "0 to 0.3 eV": 0.28, "0 to 1.5 eV": 0.26}, "shares_at_the_fermi_level_percent": {"Au 5d": 14, "Cu 3d": 14, "Ag 4d": 2, "the rest": 70}, "states_at_the_fermi_level_per_eV_per_atom_of_its_element": {"Cu 3d": 0.097, "Ag 4d": 0.051, "Au 5d": 0.074}}, "structure": {"cell": {"a": 9.146, "b": 5.708, "c": 4.696}, "sites": [["Cu", "2a", 0, 0, 0], ["Cu", "2e", 0.25, 0, 0.3696], ["Cu", "2f", 0.25, 0.5, 0.3803], ["Ag", "2b", 0, 0.5, 0], ["Au", "4h", 0, 0.2426, 0.5], ["Au", "4k", 0.25, 0.243, 0.8793]], "relaxed_in": "r²SCAN", "starting_structure": "a calculated one from the Alexandria database"}, "ground_state": {"method": "r²SCAN", "program": "our DFT code", "energy_above_hull_meV_per_atom": 39, "magnetic_order": "none"}, "notes_on_the_results": {"notes": ["Within 1.5 eV of the Fermi level the density of states, per eV and atom and averaged over about 0.1 eV, is highest (0.47) at the lower end of that range. Within 1.5 eV of the Fermi level it is lowest (0.24) at the upper end of that range.", "The rest of the states lies in shells that aren't named, such as most elements' outer s, or in no orbital, as between the atoms. At the Fermi level it is so large that the named shells are a poor description. Most metals' empty p shells aren't projected on, so their neighbours' counts and shares take in part of that weight."]}, "run_times": {"this_property": ["Our DFT code, r²SCAN single point with density of states (16 atoms, 192 k-points, 1,176-point k-mesh for the density of states): 80 s on 16 vCPUs (Intel Xeon)."]}}